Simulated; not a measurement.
{"material": "CdI₂ on MoS₂", "family": "stacked monolayers of unlike semiconductors", "design": {"first": "MoS2", "second": "CdI2"}, "what": "The band offsets of one monolayer on another. The barrier for an electron is the second sheet's conduction edge less the first's, and for a hole the first's valence edge less the second's. Where a sheet's two faces are of different elements, the one named last faces the other sheet. A polar sheet's free structure may be given either way up. No sheet's stability was tested. Structures are Cartesian, in Å.", "method": "Each free sheet is relaxed in r²SCAN+rVV10 within its structure type, after a rough relaxation in PBEsol. Its band edges against the vacuum are HSE06's, with r²SCAN's shift by spin–orbit coupling. A slightly strained common cell, relaxed in r²SCAN+rVV10, adds the dipole that joining makes. It stands for a twisted or incommensurate stack, on which the spacing and binding depend. The sheets' mixing of states and screening of each other are left out, as are excitons, and an alloy is one ordered cell. All is in VASP, without spin polarisation.", "check_against_measurements": {"summary": "No barrier for electrons was scored against a measurement in this family. Five between dichalcogenides of Mo, W or Pt were missed by 0.07 eV on average (Baranowski 2017, Li 2021, Catanzaro 2023, Zhao 2024, Zhang 2025). The one that was found for another sheet, from MoS₂ into BN, is converted from two measurements for holes that disagree (Xing 2020, Huberich 2026), and the calculation is 1.3 eV under their mean. The barrier for holes failed its check, mostly through doubtful measurements that it missed by up to 2.8 eV, as from WSe₂ into SnS₂ (Zribi 2019). It was 0.4 to 0.5 eV too small into BN from three dichalcogenides (Ulstrup 2019, Sushko 2020, Magorrian 2022), and 0.4 too large from MoSe₂ into PbI₂ (Xiao 2020). From WS₂ into GaS it is 0.97 eV, against 0.58 for stoichiometric GaS and 0.92 for a sulphur-poor film (Lu 2021). The least change below is a guess from those misses. No binding energy was checked.", "properties": {"barrier for electrons": {"bar": "unchecked", "least_change_taken_as_resolved": "0.6 eV"}}, "failed": {"barrier for holes": "an error in a change of 1.12 eV, against a bar of 0.35 and 1.07 for predicting no change, mostly through three doubtful measurements among nine"}}, "caution": "Some of these results are doubtful; see the notes after them.", "first": {"name": "MoS2", "formula": "MoS2", "structure_type": "trigonal prisms, like MoS₂", "edges_against_the_facing_vacuum_eV": {"r2SCAN": {"valence": -6.111, "conduction": -4.344}, "HSE06": {"valence": -6.361, "conduction": -4.207}, "HSE06_with_spin_orbit_shift": {"valence": -6.286, "conduction": -4.212}}, "edges_in_this_cell's_zone": ["K", "K"], "gap_eV": 2.074, "least_direct_gap_eV": 2.074, "vacuum_rise_from_far_to_facing_side_eV": 0.0, "before_relaxing": {"symbols": ["S", "Mo", "S"], "cell": [[3.1571, 0.0, 0.0], [-1.57855, 2.734129, 0.0], [0.0, 0.0, 17.153204]], "positions": [[-0.0, 1.822753, 7.0], [0.0, 0.0, 8.576602], [-0.0, 1.822753, 10.153204]]}, "relaxed": {"symbols": ["S", "Mo", "S"], "cell": [[3.174149, 0.0, 0.0], [-1.587075, 2.748894, 0.0], [0.0, 0.0, 17.111484]], "positions": [[-0.0, 1.832596, 7.0], [-0.0, 0.0, 8.555742], [-0.0, 1.832596, 10.111484]]}}, "second": {"name": "CdI2", "formula": "CdI2", "structure_type": "octahedra, like CdI₂", "edges_against_the_facing_vacuum_eV": {"r2SCAN": {"valence": -6.634, "conduction": -3.728}, "HSE06": {"valence": -6.962, "conduction": -3.538}, "HSE06_with_spin_orbit_shift": {"valence": -6.631, "conduction": -3.515}}, "edges_in_this_cell's_zone": ["Γ", "M"], "gap_eV": 3.116, "least_direct_gap_eV": 3.469, "vacuum_rise_from_far_to_facing_side_eV": 0.0, "before_relaxing": {"symbols": ["I", "Cd", "I"], "cell": [[4.0469, 0.0, 0.0], [-2.02345, 3.504718, 0.0], [0.0, 0.0, 17.193598]], "positions": [[0.0, 2.336479, 7.0], [0.0, 0.0, 8.596799], [2.02345, 1.168239, 10.193598]]}, "relaxed": {"symbols": ["I", "Cd", "I"], "cell": [[4.252142, 0.0, 0.0], [-2.126071, 3.682463, 0.0], [0.0, 0.0, 17.452875]], "positions": [[-0.0, 2.454975, 7.0], [-0.0, 0.0, 8.726437], [2.126071, 1.227488, 10.452875]]}}, "alignment": "type I, with both carriers lowest in MoS₂", "barriers_from_first_into_second_eV": {"electron": 0.597, "hole": 0.445}, "stack": {"principal_strains": [[0.0063, 0.0063], [-0.0062, -0.0062]], "spacing_A": 3.608, "rigid_binding_meV_per_A2": 12.91, "rise_of_second_sheet_by_the_dipole_eV": -0.101, "before_relaxing": {"symbols": ["S", "Mo", "S", "S", "Mo", "S", "S", "Mo", "S", "S", "Mo", "S", "S", "Mo", "S", "S", "Mo", "S", "S", "Mo", "S", "I", "Cd", "I", "I", "Cd", "I", "I", "Cd", "I", "I", "Cd", "I"], "cell": [[8.451314, 0.0, 0.0], [-4.225656, 7.319052, 0.0], [0.0, 0.0, 24.101359]], "positions": [[3.621992, 0.697053, 7.0], [5.432988, 1.045579, 8.555742], [3.621992, 0.697053, 10.111484], [3.018327, 3.83379, 7.0], [4.829323, 4.182316, 8.555742], [3.018327, 3.83379, 10.111484], [0.603665, 1.742632, 7.0], [2.414661, 2.091158, 8.555742], [0.603665, 1.742632, 10.111484], [2.414662, 6.970526, 7.0], [0.0, 0.0, 8.555742], [2.414662, 6.970526, 10.111484], [0.0, 4.879369, 7.0], [1.810996, 5.227895, 8.555742], [0.0, 4.879369, 10.111484], [6.036653, 2.788211, 7.0], [-0.603665, 3.136737, 8.555742], [6.036653, 2.788211, 10.111484], [-3.018326, 5.924947, 7.0], [-1.20733, 6.273473, 8.555742], [-3.018326, 5.924947, 10.111484], [0.31, 2.609684, 17.101359], [-1.802828, 3.829526, 15.374922], [6.648486, 1.389842, 13.648484], [4.535657, 2.609684, 17.101359], [2.422829, 3.829526, 15.374922], [2.422829, 1.389842, 13.648484], [-1.802828, 6.26921, 17.101359], [0.31, 0.17, 15.374922], [4.535658, 5.049368, 13.648484], [2.422829, 6.26921, 17.101359], [4.535657, 0.17, 15.374922], [0.310001, 5.049368, 13.648484]]}, "relaxed": {"symbols": ["S", "Mo", "S", "S", "Mo", "S", "S", "Mo", "S", "S", "Mo", "S", "S", "Mo", "S", "S", "Mo", "S", "S", "Mo", "S", "I", "Cd", "I", "I", "Cd", "I", "I", "Cd", "I", "I", "Cd", "I"], "cell": [[8.451314, 0.0, 0.0], [-4.225656, 7.319052, 0.0], [0.0, 0.0, 24.174009]], "positions": [[3.62274, 0.69858, 7.001834], [5.433906, 1.045648, 8.552088], [3.625244, 0.695377, 10.10057], [3.018885, 3.83268, 7.00271], [4.828729, 4.18325, 8.552103], [3.017123, 3.832988, 10.104808], [0.603825, 1.741445, 7.00229], [2.414719, 2.090657, 8.553104], [0.602631, 1.743111, 10.103483], [2.415634, 6.970791, 7.002305], [-6.6e-05, 0.000273, 8.552186], [2.414531, 6.968159, 10.102984], [0.000163, 4.879057, 7.0], [1.811302, 5.227241, 8.550265], [-0.002119, 4.878284, 10.0892], [6.035205, 2.788232, 7.002045], [-0.604587, 3.135856, 8.549247], [6.035396, 2.791278, 10.101589], [-3.019509, 5.925703, 7.001373], [-1.207064, 6.27422, 8.547644], [-3.01563, 5.927503, 10.09882], [0.309546, 2.609548, 17.173718], [-1.802866, 3.829079, 15.441762], [6.649542, 1.389414, 13.70506], [4.535626, 2.609218, 17.173376], [2.423574, 3.829825, 15.441641], [2.421117, 1.390863, 13.705782], [-1.803355, 6.269246, 17.173275], [0.310059, 0.170548, 15.441299], [4.533049, 5.046423, 13.70659], [2.42323, 6.269524, 17.174009], [4.535923, 0.170316, 15.441686], [0.312704, 5.051138, 13.715314]]}}, "notes_on_the_results": {"warnings": ["One barrier is too near zero for this method to settle the type of alignment."]}, "run_times": ["r²SCAN+rVV10 relaxation of a free sheet in VASP, on 10×10 k-points (3 atoms): 214 s on 16 vCPUs (AMD EPYC).", "r²SCAN and HSE06 bands of a free sheet in VASP, on 18×18 k-points (3 atoms): 207 s on 16 vCPUs (AMD EPYC).", "r²SCAN bands of a free sheet with spin–orbit coupling in VASP, on 36×36 k-points (3 atoms): 238 s on 16 vCPUs (AMD EPYC).", "r²SCAN+rVV10 relaxation of a free sheet in VASP, on 8×8 k-points (3 atoms): 350 s on 16 vCPUs (AMD EPYC).", "r²SCAN and HSE06 bands of a free sheet in VASP, on 12×12 k-points (3 atoms): 135 s on 16 vCPUs (AMD EPYC).", "r²SCAN bands of a free sheet with spin–orbit coupling in VASP, on 24×24 k-points (3 atoms): 272 s on 16 vCPUs (AMD EPYC).", "r²SCAN+rVV10 search for the stack's spacing in VASP, on 3×3 k-points (33 atoms): 1,683 s on 16 vCPUs (AMD EPYC).", "r²SCAN+rVV10 relaxation of the stack in VASP, on 3×3 k-points (33 atoms): 945 s on 16 vCPUs (AMD EPYC).", "r²SCAN+rVV10 energy and dipole of the stack in VASP, on 3×3 k-points (33 atoms): 668 s on 16 vCPUs (AMD EPYC).", "r²SCAN+rVV10 energy and dipole of the stack's lower sheet in VASP, on 3×3 k-points (21 atoms): 377 s on 16 vCPUs (AMD EPYC).", "r²SCAN+rVV10 energy and dipole of the stack's upper sheet in VASP, on 3×3 k-points (12 atoms): 305 s on 16 vCPUs (AMD EPYC)."]}